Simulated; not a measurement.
{"formula": "BaLaAuSe3", "space_group": "Cmcm", "property": "quasiparticle band gap", "method": {"name": "G₀W₀ from r²SCAN, without phonons or spin–orbit coupling, but for the values that name the coupling", "program": "dft", "known_error": "In our tests on 16 compounds of silver, whose filled d levels lie near the valence top, G₀W₀ from r²SCAN was 0.2 eV narrower than the measured gap on average."}, "notes": ["For the gap with spin–orbit coupling, each band edge is moved as the coupling moves it in r²SCAN.", "The DFT code gives the quasiparticle levels, and our own scripts extrapolate them in plane waves and k-points and interpolate them onto a denser mesh of k-points.", "Coordinates of k are in the reciprocal axes of the conventional cell."], "caution": "Some of these results are doubtful; see the notes after them.", "structure": {"cell": {"a": 4.333, "b": 14.15, "c": 11.041}, "sites": [["Ba", "4c", 0, 0.2496, 0.25], ["La", "4a", 0, 0, 0], ["Au", "4c", 0, 0.5336, 0.25], ["Se", "4c", 0, 0.9194, 0.25], ["Se", "8f", 0, 0.3569, 0.5598]], "relaxed_in": "r²SCAN+rVV10", "starting_structure": "a calculated one from the Open Quantum Materials Database"}, "values": {"band_gap_eV": 2.4, "gap_type": "direct, or nearly so", "valence_top_at": "Γ", "conduction_bottom_at": "Γ", "least_direct_gap_eV": 2.4, "numerical_error_eV": 0.06, "quasiparticle_weight_at_valence_top": 0.77, "quasiparticle_weight_at_conduction_bottom": 0.8, "gap_between_the_same_states_in_r²SCAN_eV": 1.8, "gap_between_the_same_states_with_bare_exchange_eV": 7.6, "band_gap_with_spin_orbit_eV": 2.33, "least_direct_gap_with_spin_orbit_eV": 2.33}, "ground_state": {"method": "r²SCAN+rVV10", "program": "dft", "energy_above_hull_meV_per_atom": 9, "band_gap_eV": 1.73, "band_gap_with_spin_orbit_eV": 1.68, "magnetic_order": "none"}, "notes_on_the_results": {"notes": ["G₀W₀ starts from r²SCAN without rVV10, whose gap on this structure is 1.76 eV.", "Other k-points, in another valley or along a flat band, lie so near an edge in energy that whether the gap is direct is too close to tell. Taken at face value, the conduction band is about as high at the zone-boundary point k = (0, 1, 0) as at Γ.", "In r²SCAN+rVV10 the conduction-band bottom is at a point near k = (0, 0.83, 0), where G₀W₀'s band is too near its own bottom to tell which is lower.", "On 24 k-points, with the screening and the empty bands cut off at 100 eV, G₀W₀'s gap is an unconverged 2.21 eV. Extrapolating the mesh, from 12 and 24 points, changes that by +0.01 eV. Extrapolating the basis, by runs with harder PAW files and cutoffs of up to 260 eV on a coarser mesh, and by a remainder that is fitted to higher cutoffs in small cells, changes it by +0.18 eV. The numerical error is about ±0.06 eV, mostly from the basis."]}, "run_times": {"this_property": ["G₀W₀@r²SCAN quasiparticle energies with their ground state, 3 runs (12 atoms): from 21 s (4 k-points, 857 bands, 100 eV screening cutoff) to 44 s (12 k-points, 857 bands, 100 eV screening cutoff) on 4 vCPUs (AMD EPYC), summing to 1.8 min.", "G₀W₀@r²SCAN quasiparticle energies with their ground state, 2 runs (12 atoms): 33 s (24 k-points, 857 bands, 100 eV screening cutoff) and 71 s (4 k-points, 1,717 bands, 165 eV screening cutoff) on 16 vCPUs (AMD EPYC).", "G₀W₀@r²SCAN quasiparticle energies with their ground state (12 atoms, 4 k-points, 3,310 bands, 260 eV screening cutoff): 76 s on 60 vCPUs (AMD EPYC).", "r²SCAN+rVV10 single point with band energies, 2 runs (12 atoms, 24 k-points): 12 s (bands at 1 k-point) and 14 s (bands at 6 k-points) on 4 vCPUs.", "r²SCAN single point, 2 runs (12 atoms): 12 s (24 k-points) and 24 s (108 k-points) on 4 vCPUs (AMD EPYC).", "r²SCAN single point with band energies, 3 runs (12 atoms, 24 k-points): from 11 s (bands at 8 k-points) to 26 s (bands at 53 k-points) on 4 vCPUs (AMD EPYC), summing to 49 s.", "r²SCAN+SOC single point with band energies (12 atoms, 24 k-points, with a search for the band edges over many further k-points): 19 s on 16 vCPUs (AMD EPYC).", "r²SCAN single point with band energies (12 atoms, 24 k-points, bands at 1 k-point): 5 s on 4 vCPUs (AMD EPYC).", "Together these used 2.1 vCPU-hours."]}}